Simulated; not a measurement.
{"material": "amorphous Ta₃₉Si₃₇Hf₂₄ oxide", "family": "amorphous high-κ oxides", "design": {"base": "Ta", "second": "Si", "second_percent": 37, "third": "Hf", "third_percent": 24, "fourth": null, "fourth_percent": 0, "nitrogen": 0}, "nominal_atomic_percent": {"Hf": 7.51, "O": 68.7, "Si": 11.58, "Ta": 12.21}, "method": "One cell of this glass, which learned potentials quenched from the melt and DFT then relaxed. One cell's values scatter about the glass's. Springs kept the hot anions from pairing. So fast a quench leaves more disorder than a real glass has, and the composition may really crystallise or unmix. VASP then calculated the cells in r²SCAN+rVV10 at one k-point, without spin. A cell counts as relaxed if no force is over 0.15 eV/Å. A learned potential proposes how the ions follow a strain or a field, and directions in which it slides are pinned. That can leave one cell's modulus a fifth too high. The moduli are Voigt's averages, an upper bound. Neighbours are counted within 1.32 times the cation's usual distance to its three nearest anions, and their means are over the cations. The mean bond length averages each kind of bond's median. The formation energy is from the elements' crystals and molecules, whose runs had their own cutoff and k-meshes, with no correction. The electrons' responses are plain r²SCAN's. The spectrum is of independent electrons on a finer mesh, with the empty bands raised by HSE06's shift. Tauc's line is fitted where α is 30,000 to 200,000 per cm, and no gap is given where it ends well below the cells' lowest transitions. The index is at 633 nm, from ε∞ in a finite field, with that spectrum's dispersion.", "check_against_measurements": {"summary": "Against measurements on dense films and bulk glasses of oxides and oxynitrides, this method's mean error, and its root-mean-square error in a change, were: density 1% low and 5% (45 cases); Young's modulus 18% low and 21% (29 cases); index 1% high and 3% (34 cases); dielectric constant κ 3% low and 37% (76 cases); Tauc gap 13% low and 23% (31 cases, and 1 with no value). Over amorphous materials of all sorts, they were 1% high and 2% for 50 bond lengths, and 1% high and 13% for 53 coordination numbers. No formation energy or thermal conductivity was compared.", "properties": {"density": {"bar": "met", "least_change_taken_as_resolved": "12%"}, "Young's modulus": {"bar": "missed, with an error in a change of 21% (23% among films), against a bar of 11% and 64% for predicting no change", "least_change_taken_as_resolved": "26%"}, "refractive index": {"bar": "missed, with an error in a change of 4.1% among films, against a bar of 3.5% and 19% for predicting no change", "least_change_taken_as_resolved": "7%"}, "dielectric constant κ": {"bar": "missed, with an error in a change of 37% (45% among films), against a bar of 15% and 90% for predicting no change", "least_change_taken_as_resolved": "57%"}, "Tauc gap": {"bar": "missed, with an error in a change of 23%, against a bar of 9% and 39% for predicting no change", "least_change_taken_as_resolved": "26%"}, "mean bond length": {"bar": "missed, with an error in a change of 2.7% among films, against a bar of 2% and 22% for predicting no change", "least_change_taken_as_resolved": "4%"}, "mean coordination number": {"bar": "missed, with an error in a change of 13% (15% among films), against a bar of 10% and 69% for predicting no change", "least_change_taken_as_resolved": "17%"}}}, "atoms_in_the_cell": {"Hf": 8, "O": 70, "Si": 12, "Ta": 12}, "density_g_per_cm3": 5.466, "youngs_modulus_gpa": 77.175, "mean_coordination": 5.0, "mean_bond_length_angstrom": 1.887, "formation_energy_ev_per_atom": -3.132, "static_dielectric_constant": 8.609, "refractive_index": 1.782, "tauc_gap_ev": 5.154, "bulk_modulus_gpa": 61.478, "shear_modulus_gpa": 29.895, "electronic_dielectric_constant": 3.087, "hse06_gap_between_levels_at_gamma_ev": 4.414, "failures": [], "structure_from_the_learned_potential": {"cubic_cell_side_angstrom": 11.541, "positions_angstrom": {"Hf": [[6.405, 9.824, 8.241], [9.382, 2.493, 11.375], [2.08, 2.881, 8.699], [1.506, 10.314, 3.845], [8.252, 7.781, 10.763], [7.081, 4.739, 11.518], [10.633, 5.965, 0.599], [10.061, 4.073, 8.948]], "O": [[6.783, 2.335, 3.4], [5.976, 5.975, 1.346], [5.71, 11.207, 6.913], [10.149, 5.591, 2.58], [0.067, 8.935, 3.825], [11.17, 5.727, 8.608], [4.494, 5.777, 8.927], [3.196, 4.56, 2.003], [11.161, 11.322, 4.046], [3.754, 6.65, 6.606], [10.005, 9.643, 5.672], [6.193, 7.136, 5.452], [3.612, 6.352, 11.444], [0.922, 9.146, 10.491], [10.794, 10.819, 1.392], [11.224, 7.911, 1.229], [11.022, 1.995, 0.964], [2.363, 3.749, 10.627], [3.184, 7.089, 2.337], [9.016, 0.51, 0.013], [5.631, 3.315, 0.341], [8.273, 9.339, 0.467], [9.449, 1.992, 9.356], [6.043, 10.286, 4.387], [2.083, 11.117, 5.479], [7.948, 3.087, 1.088], [2.102, 7.055, 8.585], [5.475, 8.434, 11.32], [1.646, 5.583, 3.956], [9.183, 1.112, 2.904], [8.975, 2.839, 4.812], [1.972, 9.594, 1.898], [10.147, 7.356, 10.448], [1.962, 11.425, 0.224], [6.143, 10.628, 10.024], [11.01, 8.459, 8.089], [4.077, 8.451, 4.775], [7.989, 5.227, 5.287], [0.929, 6.287, 11.001], [7.694, 0.576, 5.147], [6.786, 5.843, 7.6], [4.306, 1.509, 1.865], [8.538, 6.147, 0.459], [8.24, 3.993, 10.106], [9.459, 10.864, 8.14], [6.762, 6.403, 10.12], [3.678, 10.579, 3.344], [4.278, 5.765, 4.246], [6.923, 0.335, 1.481], [1.879, 10.751, 7.947], [0.012, 0.664, 6.867], [10.639, 4.81, 5.136], [8.672, 7.377, 6.615], [2.822, 1.159, 9.619], [5.535, 8.097, 8.334], [9.039, 9.947, 3.143], [1.566, 0.584, 2.714], [0.708, 4.886, 1.52], [0.12, 2.778, 8.635], [9.225, 3.931, 7.192], [4.573, 10.684, 0.691], [10.529, 4.226, 11.029], [5.346, 8.627, 2.474], [0.161, 0.109, 9.814], [0.038, 2.852, 3.476], [2.532, 4.561, 7.785], [3.637, 9.877, 9.985], [7.6, 9.791, 6.523], [2.366, 1.739, 7.073], [8.112, 8.753, 8.93]], "Si": [[8.145, 1.701, 4.073], [7.429, 6.414, 6.224], [4.587, 6.978, 5.287], [9.205, 4.214, 5.629], [3.191, 5.999, 7.967], [4.988, 9.918, 10.876], [3.073, 5.696, 3.165], [6.738, 10.924, 5.693], [10.313, 9.881, 4.121], [5.887, 6.559, 8.741], [1.634, 0.35, 6.791], [4.83, 9.46, 3.738]], "Ta": [[9.389, 9.024, 7.323], [8.636, 10.89, 1.401], [11.232, 1.244, 2.604], [2.114, 11.029, 9.79], [10.605, 0.735, 8.515], [4.759, 7.281, 1.175], [0.372, 7.258, 9.33], [11.538, 4.774, 3.458], [6.155, 2.055, 1.632], [2.282, 5.076, 0.316], [3.202, 11.526, 1.639], [0.467, 9.46, 0.771]]}}, "structure_relaxed_by_dft": {"cubic_cell_side_angstrom": 11.538, "positions_angstrom": {"Hf": [[6.405, 9.852, 8.261], [9.386, 2.485, 11.387], [2.094, 2.876, 8.696], [1.506, 10.282, 3.851], [8.238, 7.778, 10.764], [7.082, 4.735, 11.518], [10.626, 5.968, 0.606], [10.067, 4.068, 8.954]], "O": [[6.773, 2.334, 3.401], [5.987, 5.964, 1.355], [5.705, 11.216, 6.918], [10.133, 5.577, 2.574], [0.056, 8.911, 3.819], [11.157, 5.729, 8.618], [4.472, 5.796, 8.924], [3.209, 4.564, 1.998], [11.16, 11.302, 4.04], [3.741, 6.659, 6.598], [10.008, 9.641, 5.674], [6.187, 7.156, 5.454], [3.615, 6.365, 11.429], [0.934, 9.122, 10.478], [10.784, 10.822, 1.396], [11.238, 7.923, 1.223], [11.034, 1.987, 0.955], [2.362, 3.753, 10.612], [3.173, 7.094, 2.323], [9.012, 0.507, 0.018], [5.626, 3.318, 0.318], [8.271, 9.338, 0.468], [9.479, 1.999, 9.385], [6.041, 10.287, 4.391], [2.117, 11.13, 5.453], [7.944, 3.093, 1.096], [2.085, 7.063, 8.574], [5.513, 8.429, 11.324], [1.652, 5.587, 3.959], [9.178, 1.107, 2.902], [8.97, 2.85, 4.803], [1.974, 9.583, 1.914], [10.14, 7.374, 10.458], [1.926, 11.353, 0.223], [6.151, 10.652, 10.049], [10.997, 8.475, 8.1], [4.062, 8.462, 4.768], [7.983, 5.233, 5.297], [0.927, 6.286, 10.998], [7.7, 0.575, 5.144], [6.763, 5.848, 7.596], [4.298, 1.502, 1.865], [8.537, 6.15, 0.455], [8.252, 3.998, 10.108], [9.43, 10.893, 8.116], [6.75, 6.397, 10.12], [3.682, 10.583, 3.33], [4.289, 5.78, 4.233], [6.905, 0.333, 1.481], [1.942, 10.73, 7.925], [0.05, 0.64, 6.862], [10.636, 4.823, 5.138], [8.663, 7.381, 6.632], [2.804, 1.145, 9.64], [5.545, 8.115, 8.351], [9.024, 9.94, 3.143], [1.555, 0.57, 2.711], [0.716, 4.898, 1.531], [0.132, 2.756, 8.625], [9.236, 3.918, 7.193], [4.557, 10.663, 0.7], [10.533, 4.227, 11.035], [5.352, 8.62, 2.476], [0.157, 0.05, 9.777], [0.025, 2.849, 3.475], [2.518, 4.563, 7.783], [3.655, 9.852, 9.983], [7.593, 9.796, 6.528], [2.397, 1.738, 7.081], [8.11, 8.77, 8.943]], "Si": [[8.14, 1.706, 4.07], [7.418, 6.423, 6.225], [4.581, 6.99, 5.284], [9.206, 4.22, 5.63], [3.172, 6.008, 7.959], [5.0, 9.909, 10.884], [3.072, 5.701, 3.161], [6.734, 10.931, 5.696], [10.303, 9.865, 4.118], [5.871, 6.567, 8.744], [1.675, 0.342, 6.783], [4.832, 9.464, 3.733]], "Ta": [[9.372, 9.038, 7.326], [8.623, 10.89, 1.412], [11.228, 1.233, 2.603], [2.118, 10.995, 9.779], [10.616, 0.745, 8.497], [4.77, 7.272, 1.172], [0.357, 7.275, 9.334], [11.538, 4.775, 3.46], [6.15, 2.065, 1.629], [2.279, 5.084, 0.308], [3.192, 11.524, 1.644], [0.478, 9.481, 0.762]]}}, "run_times": ["melt and quench on the learned potential PET-MAD-S 1.6 (with VASP's single points, to correct its pressure), 6 runs (96 to 102 atoms): 4,636 to 10,394 s each on 4 vCPUs (AMD EPYC, Intel Xeon).", "r²SCAN+rVV10 relaxation in VASP, 6 runs (96 to 102 atoms): 417 to 991 s each on 16 vCPUs (AMD EPYC).", "r²SCAN response to a field in VASP, 4 runs (96 to 102 atoms): 2,061 to 3,485 s each on 16 vCPUs (AMD EPYC).", "r²SCAN+rVV10 force constants in VASP, 4 runs (96 to 102 atoms): 797 to 1,098 s each on 16 vCPUs (AMD EPYC).", "r²SCAN+rVV10 elastic constants in VASP, 5 runs (96 to 102 atoms): 786 to 1,699 s each on 16 vCPUs (AMD EPYC, Intel Xeon).", "HSE06 levels in VASP, 4 runs (96 to 102 atoms): 161 to 320 s each on 16 vCPUs (AMD EPYC, Intel Xeon).", "r²SCAN optical spectrum in VASP, 4 runs (96 to 102 atoms): 556 to 878 s each on 16 vCPUs (AMD EPYC).", "r²SCAN response to a field in VASP (again, by damped steps, as the Born charges had missed their sum rule), 2 runs (96 atoms): 3,927 to 5,297 s each on 16 vCPUs (AMD EPYC).", "r²SCAN+rVV10 elastic constants in VASP, with no result: 1,281 s on 16 vCPUs (Intel Xeon)."]}